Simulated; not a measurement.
{"formula": "NiS2", "space_group": "Pa-3", "property": "phonon spectrum", "method": {"name": "harmonic phonons by finite displacements in r²SCAN", "program": "The DFT code for the forces and phonopy 4.13 for the interpolation, with our own scripts for the force constants and sums", "known_error": "In our tests of r²SCAN on magnetic insulators, mostly with a U, the highest optical frequency at Γ, without any longitudinal shift, was typically 1% from the measured one and at worst 35% (17 crystals), and the entropy, which lacks the spins' part, up to 22% too low (4)."}, "notes": ["The force constants are from frozen waves at 4 distinct wavevectors, on a superlattice that is at least 11 Å across.", "Its magnetic state has less symmetry than its space group, as has any distortion that comes with it, which can split modes, and where it makes two kinds of one named point, the softer is listed.", "The LO–TO splitting is from Born charges and ε∞ found by perturbation theory with PBEsol+U, on the crystal as relaxed in PBEsol+U, with a U of 6.2 eV on Ni, so the longitudinal modes and the highest frequency are less sure than the rest.", "The sums over the modes are given whether or not the crystal survives to each temperature, and leave out anharmonicity, thermal expansion and the spins' part.", "An instability between the calculated wavevectors could be missed, as could a weak one to a uniform strain.", "The Debye temperature is that of a Debye spectrum with the same mean frequency, and can lie far from the usual one, which rests on the sound waves.", "The dispersion's lines are in the reciprocal axes of the conventional cell, and run from Γ up to the wave that doubles the primitive cell. A point with * is interpolated, which is least sure for the lowest branches, and can make a real mode imaginary. At ζ = 0 the longitudinal modes have their shift for that direction. The moments make some equivalent directions unlike. Each line is only one of those, and its indices don't say which.", "The remaining notes are on the crystal's structure and ground state.", "r²SCAN's large moments can open a gap in a chalcogenide or pnictide of Fe, Co or Ni that is really a metal, as FeSe is, though a real gap may also be over twice as wide.", "r²SCAN can choose the wrong magnetic order, or give one to a crystal that really has none."], "values": {"has_imaginary_modes": false, "highest_frequency_cm-1": 497, "optical_frequencies_at_gamma_cm-1": [140, 143, 143, 149, 153, 153, 173, 177, 177, 231, 242, 242, 247, 250, 254, 254, 263, 265, 265, 270, 270, 281, 281, 287, 287, 289, 294, 294, 298, 482, 489, 489, 496], "frequencies_at_zone_boundary_cm-1": {"X": [103, 103, 104, 105, 151, 152, 160, 160, 163, 166, 166, 167, 226, 227, 230, 232, 241, 242, 255, 256, 258, 261, 262, 265, 282, 282, 287, 291, 298, 300, 303, 307, 486, 487, 490, 496], "M": [133, 135, 135, 136, 141, 143, 146, 146, 170, 171, 179, 181, 208, 208, 208, 210, 236, 238, 241, 244, 256, 258, 260, 261, 289, 293, 294, 297, 302, 306, 306, 308, 487, 489, 489, 496], "R": [139, 139, 144, 144, 147, 148, 148, 150, 183, 190, 192, 192, 192, 192, 195, 195, 203, 203, 207, 207, 278, 281, 281, 284, 289, 289, 292, 301, 301, 307, 307, 308, 486, 490, 490, 495]}, "dispersion_cm-1": {"(ζ, 0, 0)": {"ζ = 0": [0, 0, 0, 141, 143, 144, 149, 153, 153, 173, 177, 177, 233, 242, 243, 247, 251, 254, 257, 263, 265, 268, 270, 270, 281, 281, 287, 288, 291, 294, 294, 298, 482, 489, 489, 496], "ζ = 1/4*": [55, 56, 91, 134, 136, 149, 152, 155, 157, 170, 173, 176, 229, 235, 239, 240, 243, 248, 253, 258, 261, 268, 274, 275, 276, 280, 284, 289, 291, 298, 300, 304, 484, 489, 490, 496], "ζ = 1/2": [103, 103, 104, 105, 151, 152, 160, 160, 163, 166, 166, 167, 226, 227, 230, 232, 241, 242, 255, 256, 258, 261, 262, 265, 282, 282, 287, 291, 298, 300, 303, 307, 486, 487, 490, 496]}, "(ζ, ζ, 0)": {"ζ = 0": [0, 0, 0, 141, 143, 143, 150, 153, 153, 173, 177, 177, 235, 242, 243, 247, 252, 254, 256, 263, 265, 266, 270, 270, 281, 281, 287, 288, 292, 294, 294, 298, 482, 489, 489, 496], "ζ = 1/4*": [78, 82, 119, 138, 140, 144, 147, 153, 164, 167, 171, 177, 225, 226, 228, 234, 239, 242, 248, 254, 261, 264, 269, 271, 283, 284, 286, 293, 296, 300, 302, 305, 485, 489, 489, 496], "ζ = 1/2": [133, 135, 135, 136, 141, 143, 146, 146, 170, 171, 179, 181, 208, 208, 208, 210, 236, 238, 241, 244, 256, 258, 260, 261, 289, 293, 294, 297, 302, 306, 306, 308, 487, 489, 489, 496]}, "(ζ, ζ, ζ)": {"ζ = 0": [0, 0, 0, 141, 143, 143, 150, 153, 153, 173, 177, 177, 237, 242, 242, 247, 254, 254, 254, 263, 265, 265, 270, 270, 281, 281, 287, 287, 292, 294, 294, 298, 482, 489, 489, 496], "ζ = 1/4*": [96, 96, 138, 142, 142, 144, 152, 153, 153, 173, 175, 175, 219, 219, 220, 228, 231, 231, 244, 244, 252, 271, 271, 273, 287, 287, 293, 297, 297, 302, 302, 306, 485, 489, 489, 497], "ζ = 1/2": [139, 139, 144, 144, 147, 148, 148, 150, 183, 190, 192, 192, 192, 192, 195, 195, 203, 203, 207, 207, 278, 281, 281, 284, 289, 289, 292, 301, 301, 307, 307, 308, 486, 490, 490, 495]}}, "density_of_states": {"bin_width_cm-1": 25, "percent_of_modes": [0, 0, 1, 2, 4, 11, 12, 4, 9, 11, 12, 14, 9, 0, 0, 0, 0, 0, 0, 11]}, "mean_frequency_cm-1": 249, "mean_frequency_by_element_cm-1": {"Ni": 170, "S": 288}, "debye_temperature_of_the_mean_frequency_K": 478, "widest_gap_cm-1": 174, "branch_groups": [{"branches": 32, "range_cm-1": [0, 308], "kinetic_energy_percent": {"S": 63, "Ni": 37}}, {"branches": 4, "range_cm-1": [482, 497], "kinetic_energy_percent": {"S": 100}}], "zero_point_energy_meV_per_atom": 46.3, "vibrational_free_energy_meV_per_atom": {"50 K": 46, "100 K": 45, "200 K": 33, "298 K": 13, "600 K": -91, "1000 K": -286}, "vibrational_entropy_J_per_K_mol_atoms": {"50 K": 1.0, "100 K": 5.5, "200 K": 16.0, "298 K": 24.2, "600 K": 40.4, "1000 K": 52.9}, "isochoric_heat_capacity_J_per_K_mol_atoms": {"50 K": 2.9, "100 K": 10.7, "200 K": 19.0, "298 K": 21.9, "600 K": 24.1, "1000 K": 24.6}, "isochoric_specific_heat_at_298_K_J_per_g_K": 0.534, "mean_on_site_force_constant_N_per_m": {"Ni": 109, "S": 177}, "rms_displacement_along_one_axis_at_298_K_Å": {"Ni": 0.077, "S": 0.07}, "rms_displacement_along_one_axis_at_0_K_Å": {"Ni": 0.043, "S": 0.046}}, "measured": ["The measured highest Raman-active phonon that isn't an LO mode is 490 cm⁻¹, by Raman scattering (quoted by Wang et al., Journal of Chemical Physics, 2007).", "A measured frequency includes anharmonicity, which a harmonic one leaves out, and a mode that the measurement doesn't see can lie higher.", "Measured: heat capacity 70.6 J/(mol K) (298 K).", "Measured: standard entropy 72 J/(mol K) (298 K).", "Measured: standard entropy 72 J/(mol K), or 24 J/(K·mol of atoms) (298 K)."], "structure": {"cell": {"a": 5.695}, "sites": [["Ni", "4a", 0, 0, 0], ["S", "8c", 0.3953, 0.3953, 0.3953]], "relaxed_in": "r²SCAN", "starting_structure": "a measured one from the Crystallography Open Database"}, "ground_state": {"method": "r²SCAN", "program": "dft", "energy_above_hull_meV_per_atom": 0, "magnetic_order": "antiferromagnetic"}, "notes_on_the_results": {"notes": ["The optical frequencies at Γ are without the shift of the longitudinal modes, which takes none above the highest.", "The zone's boundary is listed only where a wave doubles the cell. The softest mode there has 58% of its kinetic energy on Ni and 42% on S, and moves the atoms mostly across the wavevector. Ni moves furthest.", "The forces are those of its calculated antiferromagnetic order at 0 K."]}, "run_times": {"this_property": ["r²SCAN single point, 61 runs (spin-polarised): from 58 s to 14 min (both of those: 24 atoms, 6×6×6 k-mesh) on 16 vCPUs (Intel Xeon), summing to 4.4 h.", "PBEsol+U single point, 2 runs (24 atoms, spin-polarised): 13 s (3×3×3 k-mesh) and 23 s (5×5×5 k-mesh) on 4 vCPUs (Intel Xeon).", "PBEsol+U relaxation (24 atoms, 3×3×3 k-mesh, spin-polarised, 4 steps): 11 s on 16 vCPUs (Intel Xeon).", "PBEsol+U single point with band energies (24 atoms, 5×5×5 k-mesh, bands at 43 k-points, spin-polarised): 3 s on one H100 GPU.", "PBEsol+U single point with band energies (24 atoms, 5×5×5 k-mesh, bands at 36 k-points, spin-polarised): 53 s on 4 vCPUs (Intel Xeon 6975P-C).", "PBEsol+U DFPT permittivity and Born charges with their ground state (24 atoms, 4×4×4 k-mesh, further k-points of its own for the field's response, spin-polarised): 2.5 min on 16 vCPUs (Intel Xeon).", "phonopy, phonon spectrum and thermal properties from given force constants (12 atoms): 3 s on 4 vCPUs (AMD EPYC).", "phonopy, phonon density of states from given force constants (12 atoms): 3 s on 4 vCPUs (AMD EPYC).", "phonopy, phonon dispersion from given force constants (12 atoms): 2 s on 4 vCPUs (AMD EPYC).", "Together these used 72 vCPU-hours and 3 s of an H100."]}}